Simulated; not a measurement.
{"formula": "Ge5Te6", "space_group": "C2/m", "property": "optical response and colour of a metal", "method": {"name": "r²SCAN+rVV10", "program": "dft", "known_error": "In our tests on 21 metals, its reflectance near 633 nm missed the measured one by 4 percentage points in the median, but by 19 to 28 in copper, TiN and AuAl₂, and in an earlier test by 38 in VN."}, "notes": ["The spectrum is that of independent particles, without local fields or spin–orbit coupling. The free electrons' damping isn't calculated, but taken as 0.1 eV. The transitions between bands are smeared by 0.1 eV, and their lifetimes, which would smooth peaks and dips, are left out.", "A reflectance is a flat surface's at normal incidence, and the colour is that of its mirror reflection in daylight. They and ε are means over polarisations. The film is free-standing and has that mean ε, and the sunlight is AM1.5G. The sphere is far smaller than the wavelength, and a value for a range is a mean over photon energy.", "The lowest plasmon is taken as the first energy at which ε₁ rises through zero with an ε₂ under 2, or under 5 if that zero is sharp. The strongest peak of energy loss can lie far higher. Over 8 eV ε₁ often grazes zero, so the plasmon can be many eV wide, and another zero could have counted. Its energy hasn't been tested against measurement."], "structure": {"cell": {"a": 7.098, "b": 12.471, "c": 7.109, "beta": 109.92}, "sites": [["Ge", "2a", 0, 0, 0], ["Ge", "4g", 0, 0.3165, 0], ["Ge", "4h", 0, 0.1579, 0.5], ["Te", "4i", 0.2521, 0, 0.7526], ["Te", "8j", 0.2445, 0.3352, 0.7449]], "relaxed_in": "r²SCAN+rVV10", "starting_structure": "a calculated one from the Alexandria database"}, "values": {"unscreened_plasma_energy_of_free_electrons_eV": 3.65, "least_unscreened_plasma_energy_over_polarisations_eV": 3.51, "polarisation_of_plasmon_and_onset": "none, as they are those of the mean ε", "lowest_plasmon_eV": 16.7, "interband_onset_eV": null, "reflectance_percent": {"450 nm": 67, "550 nm": 66, "633 nm": 66, "650 nm": 66}, "permittivity_at_633_nm": {"ε1": -5.5, "ε2": 37}, "interband_ε2": {"0.5 eV": 72, "0.75 eV": 21, "1 eV": 17, "1.25 eV": 53, "1.5 eV": 47, "2 eV": 35, "3 eV": 19, "5 eV": 3.5}, "plasmonic_quality_−ε1/ε2_at_633_nm": 0.15, "colour_CIELAB": {"L*": 85, "a*": 0, "b*": -1, "C*": 1}, "sunlight_absorbed_by_an_opaque_piece_percent": 35, "daylight_through_a_10_nm_film_percent": 12, "width_of_hyperbolic_range_eV": 0.0, "absorption_of_a_small_sphere_in_water_um2_per_um3": {"400 to 700 nm": 9.1, "700 to 1350 nm": 2.8}, "mean_interband_ε2_from_800_to_2500_nm": 37}, "ground_state": {"method": "r²SCAN+rVV10", "program": "dft", "energy_above_hull_meV_per_atom": 53, "magnetic_order": "none"}, "notes_on_the_results": {"notes": ["The free electrons' plasma energy is 3.65 eV (3.8 along c, 3.6 perpendicular to the bc plane and 3.5 along b). The mean ε₁ first rises through zero at 0.87 eV, but with an ε₂ of 16 that is too damped to count as a plasmon. The lowest zero that is sharp, or has little loss, is the plasmon at 16.70 eV.", "Up to 8 eV, the mean ε₂ of the transitions between bands has local peaks of 56 at 1.4 eV and 5.8 at 7.0 eV. It is already over 1 at 0.3 eV, the lowest energy that is looked at, so no onset is given. A clear window, in which it stays under 1 just above the plasmon, is looked for only where the plasmon lies under 5 eV.", "Between 0.5 and 5 eV, a small sphere of it in water absorbs with its most prominent peak at 0.88 eV, where its cross-section for each volume is 5.1 μm² per μm³ and ε is −5.7 + 13i for the polarisation that absorbs most. By 5 eV that cross-section has risen further, to 148. The sphere's plasmon needs ε₁ near −3.5 and a small ε₂.", "From 1.34 eV to 1.90 eV, ε₁ is negative for one polarisation and positive for another, and that is the widest of several such stretches. But to count as hyperbolic it has to be larger in size than ε₂ in both, and no such range is 0.05 eV wide. Within that stretch it comes nearest at 1.49 eV, where ε is −18 + 57i at 27° from c and 12 + 38i at 47° from a."]}, "run_times": {"this_property": ["r²SCAN+rVV10 single point with independent-particle optics (11 atoms, 6×6×6 k-mesh, 165 bands, k·p interpolation between the k-points): 54 s on 16 vCPUs (AMD EPYC)."]}}